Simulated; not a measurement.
{"material": "amorphous SiO₂/largely crystalline HfO₂ with an oxide layer of 75% Al and 25% Ag", "family": "dipole layers between amorphous silica and largely crystalline hafnia", "design": {"dopant": "Al", "codopant": "Ag", "share": 25}, "added_cations_1e14_per_cm2": {"Ag": 1.81, "Al": 5.44}, "method": "Learned potentials made this structure. NEP89 quenched the two films, and PET-MAD relaxed them, and then, with every mass set to 25 u, melted the middle of the stack at 5000 K, held it at 3200 K for 4.5 ps, cooled it to 1400 K in 9 ps and then to 100 K, and relaxed it. r²SCAN at 500 eV (PAW, Γ point, dipole correction) then relaxed it for up to 12 steps, towards 0.12 eV/Å. Atoms tagged 0 stayed where the potentials put them, and those tagged 2 moved as one body. The undoped stacks' and crystalline oxides' values were calculated beforehand in the DFT code, with the same PAW files. A threshold shift is the vacuum step of a blank, which is the same stack with a layer of HfO₂, less this stack's.", "check_against_measurements": "This method missed its check: for six elements, differences between mean shifts were 0.32 V off, where 0.25 was allowed and predicting no change gives 0.44. That supports a large change's direction, and not its size. The other quantities are unchecked. No measured shift was compared for Ag. Measured with Al alone, in other stacks: +40 mV for each 10¹⁴/cm² (Suarez-Segovia et al., IEEE Electron Device Letters), and +0.12 V for 0.56 nm of its oxide (Zheng et al., IEEE Transactions on Electron Devices, 2022).", "limits": "There is no silicon channel, gate metal or fixed charge, and the layer was put at the interface by hand. The potentials have no explicit long-range electrostatics. PET-MAD's energies favour large dipoles more than r²SCAN's do, so it probably exaggerates differences between layers. The slab's free faces can set its gap. The melt's height is fixed by an assumed volume for each oxide, which the added thickness mostly repeats.", "note": "This is one small glass. Its step scatters from glass to glass by 0.6 to 1.2 V, depending on the layer, so only the mean of many is a prediction. A state's shares are as the DFT code divides it among the atoms, and another division would give other shares.", "zero_of_the_shifts": "The blank only adds HfO₂ to HfO₂, which should shift nothing, yet its vacuum step lies 0.26 ± 0.05 V from that of the stack with no layer, for an unknown cause. So the zero of these shifts is unsure by about that much, and those from the blank were mostly more negative than the measured ones.", "threshold_shift_of_all_cells_V": {"mean": -0.353, "standard_error": 0.078, "cells": 125, "mean_from_the_stack_with_no_layer": -0.095}, "r2SCAN": {"vacuum_step_hafnia_less_silica_eV": -1.144, "slab_gap_eV": 3.111, "highest_filled_state_shares": {"O": 0.4, "Si": 0.0, "Hf": 0.01, "Al": 0.01, "Ag": 0.57}, "lowest_empty_state_shares": {"O": 0.4, "Si": 0.0, "Hf": 0.6, "Al": 0.0, "Ag": 0.0}, "threshold_shift_V": -0.685, "largest_force_left_eV_per_angstrom": 0.078, "dopants": {"Ag": {"effective_coordination_number": 3.3, "oxygen_bond_angstrom": 2.303, "share_of_its_oxygens_on_Si": 0.38, "share_of_its_oxygens_on_Hf": 0.38}, "Al": {"effective_coordination_number": 4.07, "oxygen_bond_angstrom": 1.775, "share_of_its_oxygens_on_Si": 0.18, "share_of_its_oxygens_on_Hf": 0.65}}, "Si_O_Si_bridges": 46, "oxygens_on_one_Si": 4, "O_O_bonds": 0}, "structure_from_the_learned_potentials": {"cell_angstrom": [10.5, 10.5, 28.0], "elements": "O O Si O O Si O O O O Si Si O Si O O Si Si Si O Si O O O Si Si O O O O Si Si O O O O Si O O O O O Si O Si Si O Si O O O O Si O O O O O O O O Si O Si Si Si O O Si O O O O O Hf O O O O O O Hf Hf Hf Hf O Hf Hf O O O O O O O Hf O Hf O O O O O O Hf O Hf Hf O O Hf O Hf O O O O O Hf Hf Hf O O Hf O O O Hf O O O Hf Hf O O Hf O O O O Hf Hf O O O O Al O Al Al O Al O O O O O Al Ag O Al Ag", "tags": "100111001101111001110010100101000110100000010100001100010110011111110101211221212111122111112222212112211222112221221111111122221112212212112222111111111111111111", "positions_angstrom": [[8.165, 6.166, 13.357], [4.109, 6.675, 7.16], [1.584, 4.051, 7.683], [1.632, 9.42, 12.62], [6.819, 5.648, 11.124], [1.62, 4.112, 10.845], [2.352, 7.379, 5.407], [8.678, 5.124, 7.3], [3.492, 2.002, 9.721], [8.784, 3.54, 9.405], [1.629, 8.667, 6.127], [7.363, 4.995, 12.525], [3.26, 8.536, 14.759], [1.738, 8.758, 9.334], [8.729, 1.463, 10.976], [1.655, 8.47, 7.753], [7.398, 9.168, 8.216], [3.052, 8.788, 13.173], [8.238, 10.403, 11.062], [2.915, 3.481, 11.651], [3.836, 0.393, 5.985], [2.869, 3.189, 7.215], [0.464, 8.605, 10.323], [0.127, 3.354, 7.519], [2.98, 6.633, 11.071], [7.943, 5.652, 5.936], [7.91, 9.407, 5.116], [9.394, 9.724, 11.988], [6.96, 10.434, 7.296], [2.832, 7.732, 9.913], [5.672, 6.67, 7.58], [6.789, 10.482, 5.675], [5.194, 10.15, 5.435], [2.262, 10.278, 9.434], [4.304, 9.666, 12.606], [5.534, 3.272, 6.341], [0.244, 8.783, 11.952], [0.074, 8.82, 5.639], [6.182, 8.06, 8.275], [6.534, 6.389, 6.248], [7.602, 4.289, 5.064], [2.514, 9.981, 5.733], [3.943, 3.288, 5.986], [4.836, 10.305, 10.032], [9.007, 8.393, 5.842], [5.204, 0.056, 11.616], [3.984, 0.674, 7.59], [2.973, 6.073, 6.154], [8.116, 2.613, 6.967], [3.692, 1.853, 5.231], [0.278, 3.262, 11.15], [1.816, 4.225, 9.262], [9.042, 3.619, 7.814], [3.614, 4.779, 5.331], [7.008, 1.477, 5.031], [4.265, 5.818, 10.6], [8.846, 6.849, 5.289], [1.679, 5.672, 11.296], [8.436, 3.84, 12.057], [8.65, 8.45, 7.44], [5.913, 5.393, 8.548], [3.66, 0.521, 9.149], [10.483, 7.457, 12.769], [9.184, 3.021, 10.883], [4.187, 2.695, 10.993], [5.642, 5.141, 10.14], [6.267, 4.366, 13.498], [5.423, 3.569, 10.43], [7.038, 2.917, 5.801], [8.004, 9.704, 9.615], [1.665, 5.462, 6.905], [4.835, 1.6, 11.979], [0.455, 6.024, 22.963], [8.009, 4.09, 18.034], [0.875, 4.381, 19.013], [8.095, 7.765, 20.954], [5.374, 0.77, 21.149], [4.681, 9.524, 19.317], [8.139, 2.513, 22.908], [7.666, 0.87, 17.69], [0.449, 2.524, 22.968], [3.77, 9.933, 17.46], [0.844, 7.751, 19.061], [8.855, 5.92, 17.421], [5.776, 4.32, 15.48], [0.448, 9.527, 22.969], [6.847, 4.265, 22.536], [5.709, 7.681, 18.86], [10.121, 0.585, 17.221], [1.995, 9.327, 18.496], [7.128, 5.734, 16.062], [5.017, 4.018, 17.519], [8.095, 4.262, 20.951], [8.139, 9.51, 22.914], [5.374, 4.27, 21.146], [1.597, 7.775, 22.54], [0.124, 0.772, 21.152], [0.956, 0.818, 18.633], [2.845, 7.781, 20.953], [4.629, 7.96, 17.14], [9.862, 2.652, 15.482], [8.095, 0.762, 20.956], [5.374, 7.773, 21.148], [6.238, 2.557, 19.645], [3.425, 2.682, 17.076], [0.122, 7.774, 21.153], [4.259, 2.52, 21.435], [6.845, 7.765, 22.539], [10.024, 2.458, 19.151], [2.179, 3.652, 15.969], [1.595, 0.775, 22.543], [8.144, 6.009, 22.909], [9.51, 2.519, 21.437], [4.676, 1.18, 18.061], [5.698, 2.518, 22.963], [2.89, 9.526, 22.913], [3.229, 7.304, 12.51], [7.94, 8.736, 15.936], [6.262, 4.45, 19.026], [8.81, 9.536, 17.662], [8.851, 2.457, 17.185], [5.313, 10.299, 16.06], [9.855, 5.898, 19.373], [6.28, 0.652, 19.136], [2.846, 4.273, 20.95], [2.896, 6.025, 22.904], [2.893, 2.528, 22.912], [9.512, 6.019, 21.437], [9.913, 7.771, 17.663], [7.166, 9.2, 18.803], [1.852, 6.078, 18.751], [9.508, 9.522, 21.44], [6.844, 0.765, 22.54], [4.635, 2.503, 15.365], [5.702, 6.018, 22.96], [4.262, 6.022, 21.431], [4.812, 5.98, 19.427], [0.124, 4.27, 21.152], [7.205, 6.408, 18.581], [10.046, 9.641, 19.382], [1.6, 4.272, 22.538], [4.258, 9.522, 21.439], [5.697, 9.518, 22.966], [2.845, 0.779, 20.957], [10.423, 4.51, 17.179], [2.382, 0.847, 17.031], [9.966, 6.225, 13.847], [4.368, 5.729, 15.235], [6.566, 9.482, 15.093], [0.536, 3.929, 15.533], [6.784, 10.271, 11.768], [4.509, 7.43, 15.407], [6.952, 0.483, 14.336], [6.062, 7.87, 14.562], [7.136, 2.719, 15.945], [0.486, 4.867, 14.071], [9.379, 6.6, 15.462], [7.666, 7.044, 15.0], [8.739, 1.706, 13.839], [2.063, 2.738, 18.709], [6.009, 1.415, 15.497], [2.815, 4.914, 13.866]]}, "structure_after_r2SCAN": {"cell_angstrom": [10.5, 10.5, 28.0], "elements": "O O Si O O Si O O O O Si Si O Si O O Si Si Si O Si O O O Si Si O O O O Si Si O O O O Si O O O O O Si O Si Si O Si O O O O Si O O O O O O O O Si O Si Si Si O O Si O O O O O Hf O O O O O O Hf Hf Hf Hf O Hf Hf O O O O O O O Hf O Hf O O O O O O Hf O Hf Hf O O Hf O Hf O O O O O Hf Hf Hf O O Hf O O O Hf O O O Hf Hf O O Hf O O O O Hf Hf O O O O Al O Al Al O Al O O O O O Al Ag O Al Ag", "tags": "100111001101111001110010100101000110100000010100001100010110011111110101211221212111122111112222212112211222112221221111111122221112212212112222111111111111111111", "positions_angstrom": [[8.068, 6.281, 13.267], [4.109, 6.675, 7.16], [1.584, 4.051, 7.683], [1.578, 9.517, 12.557], [6.789, 5.734, 11.054], [1.58, 4.153, 10.838], [2.352, 7.379, 5.407], [8.678, 5.124, 7.3], [3.48, 2.046, 9.696], [8.763, 3.568, 9.395], [1.629, 8.667, 6.127], [7.3, 5.079, 12.456], [3.126, 8.645, 14.731], [1.7, 8.815, 9.321], [8.668, 1.523, 10.957], [1.655, 8.47, 7.753], [7.398, 9.168, 8.216], [2.974, 8.873, 13.136], [8.195, 10.461, 11.038], [2.866, 3.507, 11.638], [3.836, 0.393, 5.985], [2.869, 3.189, 7.215], [0.405, 8.678, 10.28], [0.127, 3.354, 7.519], [2.944, 6.69, 11.064], [7.943, 5.652, 5.936], [7.91, 9.407, 5.116], [9.353, 9.807, 11.97], [6.96, 10.434, 7.296], [2.789, 7.805, 9.927], [5.672, 6.67, 7.58], [6.789, 10.482, 5.675], [5.194, 10.15, 5.435], [2.211, 10.341, 9.4], [4.261, 9.716, 12.601], [5.534, 3.272, 6.341], [0.195, 8.869, 11.906], [0.074, 8.82, 5.639], [6.182, 8.06, 8.275], [6.534, 6.389, 6.248], [7.602, 4.289, 5.064], [2.514, 9.981, 5.733], [3.943, 3.288, 5.986], [4.78, 10.328, 10.032], [9.007, 8.393, 5.842], [5.163, 0.096, 11.606], [3.984, 0.674, 7.59], [2.973, 6.073, 6.154], [8.116, 2.613, 6.967], [3.692, 1.853, 5.231], [0.234, 3.313, 11.15], [1.803, 4.246, 9.258], [9.042, 3.619, 7.814], [3.614, 4.779, 5.331], [7.008, 1.477, 5.031], [4.229, 5.88, 10.582], [8.846, 6.849, 5.289], [1.645, 5.719, 11.268], [8.378, 3.92, 12.026], [8.65, 8.45, 7.44], [5.913, 5.393, 8.548], [3.628, 0.558, 9.142], [10.439, 7.542, 12.715], [9.14, 3.075, 10.885], [4.146, 2.734, 10.985], [5.597, 5.182, 10.128], [6.164, 4.469, 13.387], [5.378, 3.62, 10.446], [7.038, 2.917, 5.801], [7.999, 9.736, 9.599], [1.665, 5.462, 6.905], [4.79, 1.636, 11.966], [0.257, 6.132, 22.822], [7.828, 4.19, 17.91], [0.707, 4.47, 18.896], [7.897, 7.874, 20.813], [5.177, 0.878, 21.008], [4.491, 9.627, 19.176], [7.942, 2.622, 22.767], [7.496, 0.987, 17.582], [0.252, 2.632, 22.827], [3.589, 10.012, 17.306], [0.669, 7.851, 18.937], [8.693, 6.027, 17.316], [5.624, 4.42, 15.35], [0.25, 9.635, 22.828], [6.649, 4.373, 22.394], [5.56, 7.795, 18.76], [9.946, 0.688, 17.081], [1.814, 9.428, 18.354], [6.961, 5.834, 15.944], [4.843, 4.105, 17.384], [7.897, 4.371, 20.809], [7.942, 9.618, 22.773], [5.176, 4.378, 21.004], [1.399, 7.884, 22.399], [-0.073, 0.88, 21.011], [0.791, 0.914, 18.477], [2.647, 7.889, 20.812], [4.506, 8.054, 17.028], [9.712, 2.76, 15.367], [7.897, 0.87, 20.815], [5.176, 7.881, 21.006], [6.002, 2.666, 19.518], [3.254, 2.767, 16.924], [-0.075, 7.883, 21.012], [4.061, 2.629, 21.294], [6.648, 7.874, 22.398], [9.854, 2.566, 19.023], [2.015, 3.764, 15.842], [1.397, 0.883, 22.402], [7.946, 6.118, 22.768], [9.312, 2.627, 21.296], [4.479, 1.271, 17.911], [5.5, 2.626, 22.822], [2.693, 9.634, 22.772], [3.166, 7.38, 12.497], [7.781, 8.838, 15.825], [6.074, 4.556, 18.887], [8.634, 9.651, 17.553], [8.678, 2.567, 17.054], [5.16, 10.409, 15.935], [9.687, 6.007, 19.246], [6.08, 0.767, 18.992], [2.648, 4.381, 20.808], [2.698, 6.133, 22.763], [2.695, 2.636, 22.77], [9.314, 6.127, 21.296], [9.735, 7.888, 17.552], [7.002, 9.326, 18.708], [1.664, 6.178, 18.619], [9.31, 9.63, 21.299], [6.646, 0.873, 22.399], [4.468, 2.6, 15.216], [5.504, 6.127, 22.818], [4.065, 6.13, 21.29], [4.648, 6.092, 19.294], [-0.074, 4.378, 21.01], [7.041, 6.522, 18.451], [9.879, 9.761, 19.248], [1.402, 4.38, 22.397], [4.06, 9.63, 21.297], [5.499, 9.626, 22.825], [2.648, 0.887, 20.815], [10.252, 4.604, 17.062], [2.204, 0.932, 16.871], [9.849, 6.342, 13.778], [4.216, 5.818, 15.115], [6.403, 9.574, 14.985], [0.375, 4.039, 15.427], [6.742, 10.302, 11.722], [4.381, 7.508, 15.321], [6.796, 0.564, 14.207], [5.914, 7.959, 14.456], [6.967, 2.807, 15.814], [0.338, 4.968, 13.968], [9.229, 6.704, 15.378], [7.519, 7.144, 14.895], [8.7, 1.608, 13.832], [1.899, 2.838, 18.563], [5.842, 1.515, 15.338], [2.668, 4.97, 13.774]]}, "run_times": ["melt and quench of 2 cells with the learned potential PET-MAD, 64 runs (162 atoms): 2,179 to 6,500 s each on 4 vCPUs (AMD EPYC, Intel Xeon).", "r²SCAN relaxation, 127 runs (162 atoms): 92 to 948 s each on 16 vCPUs (AMD EPYC, Intel Xeon).", "HSE06 single point, 4 runs (162 atoms): 328 to 1,134 s each on 16 vCPUs (AMD EPYC, Intel Xeon)."]}